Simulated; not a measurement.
{"formula": "Sr2WO5", "space_group": "Pnma", "property": "pair of antisites", "of": {"defect": "Sr and W on each other's sites", "charge": 0}, "method": {"name": "r²SCAN supercell, relaxed in a fixed cell", "program": "dft", "known_error": "It wasn't checked against measurement; in seven tests a larger cell changed it by up to 0.34 eV, and may change it by more where the two atoms aren't neighbours or leave their sites."}, "notes": ["Only the neutral defect was calculated, though in a crystal with a gap a charged one may cost less.", "An element's sites are numbered in the order in which the structure lists them.", "The values leave out spin–orbit coupling.", "The remaining notes are on the crystal's structure and ground state.", "A real form can lie above another if it is made at high pressure or temperature. DFT can also misrank two forms, as r²SCAN puts rutile above anatase, and hcp Co above bcc.", "In a wide-gap oxide of Ti, V, Nb, Ta, Mo or W, the gap in r²SCAN is typically 0 to 15% below the measured edge of absorption, by our tests."], "structure": {"cell": {"a": 7.21, "b": 5.548, "c": 10.946}, "sites": [["Sr", "4c", 0.021, 0.25, 0.2166], ["Sr", "4c", 0.3173, 0.25, 0.9149], ["W", "4c", 0.3124, 0.25, 0.5644], ["O", "4a", 0, 0, 0], ["O", "4c", 0.227, 0.25, 0.3955], ["O", "4c", 0.4594, 0.25, 0.7042], ["O", "8d", 0.1605, 0.002, 0.61]], "relaxed_in": "r²SCAN", "starting_structure": "a calculated one from the Materials Project"}, "values": {"energy_to_exchange_two_nearby_atoms_eV": null}, "ground_state": {"method": "r²SCAN", "program": "dft", "energy_above_hull_meV_per_atom": 13, "magnetic_order": "none"}, "notes_on_the_results": {"notes": ["Its energy isn't settled. Of the 67 atoms over 5.1 Å away, it moves 2 by more than the 0.5 Å that is allowed. The largest such move is O's 0.54 Å, so the supercell may be too small for it, or the crystal unstable. The crystal itself has a lower form, into which the defect lets it relax. With both atoms back on their own sites, the supercell of 128 atoms relaxes to 2 meV per atom under the crystal, or 0.29 eV in all. There O has moved furthest, by 0.31 Å, and to within 0.1 Å the space group is P2_12_12_1. In a supercell of 128 atoms that repeats every 13.1 Å, the calculation gave 5.55 eV for the exchange of Sr1–W (3.45 Å). The swap is set against the supercell relaxed without it, which lies 0.29 eV under the undistorted crystal. A lone swap's energy in this crystal may be very different, so nothing here counts as a value. A learned potential (PET-OMat) finds the crystal itself ready to distort, as DFT does, so DFT started from the undistorted crystal. Other minima weren't looked for, and one may be lower.", "The remaining notes are on the crystal's structure and ground state.", "The crystal lies 13 meV per atom above another structure of this formula, one from our own calculations in space group C2/m."]}, "run_times": {"this_property": ["The learned potential PET-OMat, relaxations of a supercell with an antisite pair (128 atoms, 6 defect positions): 3.6 min on 16 vCPUs (AMD EPYC).", "r²SCAN relaxation in a fixed cell, 7 runs (128 atoms, 4 k-points): from 66 s (8 steps) to 3.5 min (20 steps) on 16 vCPUs (AMD EPYC), summing to 19 min.", "r²SCAN single point, 14 runs (128 atoms): from 66 s to 1.9 min (both of those: 4 k-points, spin-polarised) on 16 vCPUs, summing to 18 min.", "r²SCAN single point, 2 runs (32 atoms): 16 s (16 k-points) and 22 s (32 k-points) on 4 vCPUs (AMD EPYC).", "Together these used 11 vCPU-hours.", "Its runs, timed or not, include those on the perfect crystal."]}}